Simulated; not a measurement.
{"formula": "Hf3Ti2Sb3", "space_group": "P6_3/mcm", "property": "plasma frequency and Fermi velocity", "method": {"name": "r²SCAN", "program": "The DFT code and BoltzTraP2 26.3.1", "known_error": "In our tests on 28 metals, its plasma frequencies missed the measured ones by 13% in the median and were mostly too high, most of all in the magnets Fe and FeSn, at 1.7 and 2.6 times the measured."}, "notes": ["BoltzTraP2 interpolated the bands from 12900 irreducible k-points. The sums over the Fermi surface are at 300 K, without spin–orbit coupling. The plasma frequency is Drude's, unscreened. All electrons are taken to have one mean free path λ, which isn't calculated. Correlations that make electrons heavier are left out."], "values": {"plasma_frequency_eV": 2.27, "rms_fermi_velocity_1e5_m_per_s": 2.36, "resistivity_times_mean_free_path_1e-16_ohm_m2": 24.9, "lowest_plasma_frequency_eV": 2.15, "highest_plasma_frequency_eV": 2.49, "resistivity_times_mean_free_path_along_best_axis_1e-16_ohm_m2": 22.3, "resistivity_times_mean_free_path_along_worst_axis_1e-16_ohm_m2": 26.4}, "structure": {"cell": {"a": 8.219, "c": 5.516}, "sites": [["Hf", "6g", 0.238, 0, 0.25], ["Ti", "4d", "1/3", "2/3", 0], ["Sb", "6g", 0.6016, 0, 0.25]], "relaxed_in": "r²SCAN", "starting_structure": "a calculated one from the Alexandria database"}, "ground_state": {"method": "r²SCAN", "program": "dft", "energy_above_hull_meV_per_atom": 29, "magnetic_order": "none"}, "notes_on_the_results": {"notes": ["The plasma frequency is 2.15 eV in the ab plane and 2.49 along c, with a root mean square of 2.27. On their own k-mesh, these sums have 0.72 states per eV and atom at the Fermi level.", "The resistivity times λ is 26.4 × 10⁻¹⁶ Ω m² in the ab plane and 22.3 along c, with a harmonic mean of 24.9."]}, "run_times": {"this_property": ["r²SCAN single point with band energies, 29 runs (16 atoms, 175 k-points): from 12 s (bands at 35 k-points) to 3.5 min (bands at 1,290 k-points) on 16 vCPUs, summing to 39 min.", "BoltzTraP2, band interpolation and Boltzmann transport, 6 runs (16 atoms, 10 bands): from 3 s (35 irreducible k-points) to 69 s (2,400 irreducible k-points) on 4 vCPUs (AMD EPYC), summing to 98 s.", "BoltzTraP2, band interpolation and Boltzmann transport, 2 runs (16 atoms, 10 bands): 4.8 min (6,528 irreducible k-points) and 17 min (12,900 irreducible k-points) on 32 vCPUs.", "Together these used 22 vCPU-hours."]}}